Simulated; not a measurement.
{"formula": "CsPb2PuO6", "space_group": "R3", "property": "relaxed structure and formation energy", "method": {"name": "r²SCAN+U (U = 1 eV on Pu)", "program": "dft", "known_error": "On 18 oxides and halides of Np and Pu in our tests, each left out of the fit of its elements' energies, it missed measured formation enthalpies by 0.04 eV per atom on average, but, partly against estimated enthalpies, it put some halides 0.05 to 0.27 too low."}, "notes": ["The values with spin–orbit coupling rest on a further run, with no atom moved and the spins started along c. All the others leave it out. Without spin–orbit coupling, the formation energy of a compound of Pb or Bi is probably too low.", "The hull is built from a list of measured and predicted phases of these elements, in the same method. Most of those were relaxed by a learned potential and then loosely by DFT, which in a few left the potential's cell as it was.", "The energies of the metals with a U, and of O₂, F₂ and Cl₂, each have a shift that is fitted to measured formation enthalpies.", "The density takes Pu's mass number as 244.", "A label such as Pb1 counts that element's sites, in the structure's order.", "The formation energy is relative to bcc Cs, fcc Pb, Pu's fitted energy and O₂'s fitted energy.", "Our list of phases has no other structure of this formula, so none was compared.", "The moments on plutonium are the spins alone, without the orbital moment, which opposes the spin and is usually as large or larger. The real moments on plutonium, and their order, may be quite different, or they may vanish.", "Plutonium has no stable isotope, so this crystal is radioactive.", "Its gap is called direct or indirect in the zone of the magnetic cell, which is twice as large as the crystal's primitive cell and folds its bands.", "The formation energy isn't corrected for spin–orbit coupling.", "In our tests on NpO₂ and PuO₂, the gap in r²SCAN+U was 0.9 to 1.4 eV too narrow (against the measured gaps in McCleskey et al., J. Appl. Phys. 113, 013515, 2013).", "With spin–orbit coupling a gap in r²SCAN+U is usually too narrow, so it needn't be nearer the real one than the gap without.", "r²SCAN+U can choose the wrong magnetic order, or give one to a crystal that really has none."], "caution": "Some of these results are doubtful; see the notes after them.", "structure": {"cell": {"a": 6.123, "c": 18.517}, "sites": [["Cs", "3a", 0, 0, 0], ["Pb", "3a", 0, 0, 0.2176], ["Pb", "3a", 0, 0, 0.766], ["Pu", "3a", 0, 0, 0.5575], ["O", "9b", 0.0213, 0.4568, 0.1649], ["O", "9b", 0.1445, 0.7838, 0.2871]], "relaxed_in": "r²SCAN+U (U = 1 eV on Pu)", "before_relaxation": {"source": "a calculated one from the Alexandria database", "space_group": "R3", "cell": {"a": 6.215, "c": 18.511}, "sites": [["Cs", "3a", 0, 0, 0], ["Pb", "3a", 0, 0, 0.2106], ["Pb", "3a", 0, 0, 0.7575], ["Pu", "3a", 0, 0, 0.5437], ["O", "9b", 0.0315, 0.4217, 0.15], ["O", "9b", 0.1201, 0.7456, 0.2743]]}}, "values": {"formation_energy_eV_per_atom": -1.842, "energy_above_hull_meV_per_atom": 157, "band_gap_eV": 1.64, "gap_is_direct": false, "least_direct_gap_eV": 1.67, "density_g_per_cm3": 7.35, "volume_Å3_per_atom": 20.04, "magnetic_order": "antiferromagnetic", "kind_of_order_is_decided_in_this_method": true, "net_moment_μB_per_formula_unit": 0.0, "band_gap_with_spin_orbit_eV": 1.25, "dimensions_of_bonding": 3, "is_polar": true, "nearest_neighbours_Å": {"Pu–O": 2.01, "Pb–O": 2.26, "Cs–O": 2.97}, "neighbours": {"Cs": "9 O (3 at 2.97, 3 at 3.39 and 3 at 3.66 Å) [3 more O at 4.10 Å]", "Pb1": "6 O (3 at 2.31 and 3 at 2.90 Å) [PbO₃ trigonal pyramid]", "Pb2": "3 O at 2.26 Å [PbO₃ trigonal pyramid]", "Pu": "6 O at 2.01 Å [PuO₆ octahedron, angles 86 to 93°]", "O1": "1 Pu at 2.01 Å, 2 Pb at 2.26 and 2.90 Å and 1 Cs at 3.66 Å", "O2": "1 Pu at 2.01 Å, 1 Pb at 2.31 Å and 2 Cs at 2.97 and 3.39 Å"}, "shortest_distances_of_other_pairs_Å": {"Pb–Pu": 3.54, "Cs–Pb": 3.98}, "lowest_mixture_of_other_formulas": [{"formula": "Pb3O4", "space_group": "P4_2/mbc", "share_of_atoms": 0.28, "formation_energy_eV_per_atom": -1.251, "structure_is_from": "the Materials Project"}, {"formula": "Cs2PuO4", "space_group": "I4/mmm", "share_of_atoms": 0.28, "formation_energy_eV_per_atom": -2.437, "structure_is_from": "the Materials Project"}, {"formula": "CsPb4O8", "space_group": "C2/m", "share_of_atoms": 0.26, "formation_energy_eV_per_atom": -1.217, "structure_is_from": "Alexandria"}, {"formula": "PuO2", "space_group": "Fm-3m", "share_of_atoms": 0.18, "formation_energy_eV_per_atom": -3.613, "structure_is_from": "the Materials Project"}], "energy_above_that_mixture_meV_per_atom": 157}, "notes_on_the_results": {"notes": ["DFT reaches this structure both by itself and after a learned potential has taken the relaxation's first steps. No distortion of lower symmetry was looked for, except any that an order of spins or orbitals brings, so the crystal may be unstable against one.", "Through its 6 O, Pb1 shares edges with 3 Pu, and corners with 3 Pb (Pb–O–Pb 107°). Through its 3 O, Pb2 shares corners with 3 Pb (Pb–O–Pb 107°) and 3 Pu. Through its 6 O, Pu shares edges with 3 Pb, and corners with 3 Pb. That count leaves out Cs.", "The strongest bonds, judged by their lengths, form a three-dimensional network only if contacts that aren't among the listed neighbours are counted too, of which the shortest is Cs–Pb at 3.98 Å.", "Occupations of the f shells' natural orbitals, out of 1 for each spin, with U = 1 eV on Pu: Pu, majority 0.99, 0.52 × 3, 0.23, 0.22 × 2 and minority 0.36, 0.34 × 2, 0.20, 0.19 × 2, 0.01. These 5f orbitals are found without spin–orbit coupling, which would mix them, so the real states are combinations of them.", "The electrons with a U may settle in several states, and this is the lowest that a search found in this cell."]}, "run_times": {"relaxation_and_ground_state": ["The learned potential PET-OMat, first guess at the structure, which DFT may not use (10 atoms): 11 s on 4 vCPUs (AMD EPYC).", "r²SCAN+U single point, 9 runs: from 19 s (10 atoms, 4×4×4 k-mesh, spin-polarised) to 66 s (20 atoms, 25 k-points, spin-polarised, light settings) on 4 vCPUs, summing to 6.1 min.", "r²SCAN+U single point, 7 runs (spin-polarised): from 14 s (10 atoms, 4×4×4 k-mesh) to 3.2 min (20 atoms, 100 k-points) on 16 vCPUs, summing to 6.5 min.", "r²SCAN+U search for the lowest filling of the orbitals, 3 runs (spin-polarised, light settings): from 41 s to 2.3 min (both of those: 10 atoms, 16 k-points) on 4 vCPUs, summing to 3.8 min.", "r²SCAN+U relaxation, 2 runs (10 atoms, spin-polarised): 77 s (50 k-points, 10 steps) and 2.4 min (4×4×4 k-mesh, 12 steps) on 16 vCPUs (Intel Xeon).", "r²SCAN+U single point with band energies, 4 runs (20 atoms, spin-polarised): from 44 s (18 k-points, bands at 13 k-points) to 4.3 min (100 k-points, bands at 86 k-points) on 16 vCPUs (Intel Xeon), summing to 12 min.", "r²SCAN+U+SOC single point with band energies, 2 runs (20 atoms, 18 k-points): 3.5 min (bands at 13 k-points) and 72 min (with a search for the band edges over many further k-points) on 16 vCPUs (Intel Xeon).", "Together these used 27 vCPU-hours."]}}